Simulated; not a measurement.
{"formula": "NiPdSi2", "space_group": "P2_1/m", "property": "dilute substitutional solute", "of": {"solute": "B", "on_the_site_of": "Si"}, "method": {"name": "r²SCAN supercell, relaxed in a fixed cell and corrected for its strain", "program": "dft", "known_error": "In pure non-magnetic metals, plain r²SCAN missed 22 measured heats of solution by 0.13 eV on average and up to 0.5, 32 changes of volume by 0.6 Å³ and up to 3.8, with transition metals' the worst, and 18 bindings with a vacancy by 0.07 eV and up to 0.2, and all three heats at saturation were 0.3 to 0.7 eV too high; no compound was checked."}, "notes": ["One atom of B took the place of one of Si in a supercell of 64 atoms that repeats every 10.4 Å, and the atoms were relaxed in the fixed cell. Each of two unlike sites was calculated.", "No site between the atoms was calculated, and B usually prefers one in a metal. Each relaxation kept its starting symmetry, so a lower form with less would have been missed. Zero-point motion and the entropy of vibrations are left out.", "An element's sites are numbered in the order in which the structure lists them."], "caution": "The crystal's structure or ground state is in some doubt; see the notes after the results.", "structure": {"cell": {"a": 5.359, "b": 3.41, "c": 5.86, "beta": 90.45}, "sites": [["Ni", "2e", 0.0071, 0.25, 0.3098], ["Pd", "2e", 0.5031, 0.25, 0.1958], ["Si", "2e", 0.1587, 0.25, 0.9208], ["Si", "2e", 0.704, 0.25, 0.578]], "relaxed_in": "r²SCAN", "starting_structure": "an ordered model of a disordered alloy, made by putting other elements into a structure from the Materials Project or the Crystallography Open Database and relaxing it with the learned potential PET-OMat"}, "values": {"replaces": "Si", "site": ["Si", "2e", 0.704, 0.25, 0.578], "heat_of_solution_from_its_element_eV": 1.38, "chemical_potential_of_the_replaced_atom_for_that_heat_from_its_element_eV": -0.09, "heat_of_solution_at_saturation_eV": 1.41, "change_of_volume_Å3_per_solute_atom": -6.6}, "ground_state": {"method": "r²SCAN", "program": "dft", "energy_above_hull_meV_per_atom": 38, "magnetic_order": "none"}, "notes_on_the_results": {"notes": ["Its heat of solution on Si2 is 1.38 eV, counted from α-rhombohedral B (space group R-3m). That is for the growth of the host that favours the solute most, with a chemical potential, counted from the element at 0 K, of −0.09 eV for Si, in equilibrium with solid NiPdSi (structure by analogy). It would be 1.42 eV on Si1. At saturation the heat on Si2 is 1.41 eV, with chemical potentials, counted from the elements at 0 K, of −0.03 eV for B and −0.09 eV for Si, in equilibrium with solid NiPdSi (structure by analogy) and solid SiB₃ from the Materials Project. That heat depends on how stable solid NiPdSi really is, for which only a predicted structure was used. The higher that is, the less dissolves there. The other elements' sites weren't calculated, and may be cheaper. The host lies 38 meV per atom above its competing phases, which set the chemical potentials. Its own atoms' are on average that much higher, and one element's may be several times that, which would shift the heats.", "Relaxing moves the nearest atoms: 3 Ni by 0.11 Å inwards on average; 3 Pd by 0.05 to 0.18 Å inwards. By the cell's stress and the host's bulk modulus, each atom of B would shrink the crystal by 6.6 Å³, or 50% of a mean atom's volume. For the fixed cell's strain, 0.02 eV has been taken off its energy there. No moment was put on the solute.", "The remaining notes are on the crystal's structure and ground state.", "Another structure of this formula, one from the Materials Project in space group Pmc2_1, lies 9 meV per atom below the crystal."]}, "run_times": {"this_property": ["Choice of a supercell: 2 s on 16 vCPUs (AMD EPYC).", "r²SCAN single point, 7 runs: from 14 s (8 atoms, 1,440 k-points) to 3.5 min (64 atoms, 180 k-points) on 16 vCPUs (AMD EPYC), summing to 11 min.", "r²SCAN relaxation in a fixed cell, 4 runs (64 atoms, 3×3×3 k-mesh): from 47 s (4 steps) to 97 s (5 steps) on 16 vCPUs (AMD EPYC), summing to 4.5 min.", "Together these used 4.2 vCPU-hours.", "Its runs, timed or not, include those on the perfect crystal, but not any shared ones behind its elements' energies and its competing phases."]}}